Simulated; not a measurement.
{"formula": "Mg3Ga4Al2", "space_group": "C2/m", "property": "relaxed structure and formation energy", "method": {"name": "r²SCAN", "program": "dft", "known_error": "On alloys and other crystals with few anions or none in our tests, it missed measured formation enthalpies by 0.05 eV per atom and volumes by 1.5% on average. Its competing phases and elements may have used any of our builds. Put on one zero, their energies agreed within 0.13 meV per atom in nine of ten, but about one magnetic run in fifty ended in another state."}, "notes": ["The hull is built from a list of measured and predicted phases of these elements, in the same method. Most of those were relaxed by a learned potential and then loosely by DFT, which in a few left the potential's cell as it was.", "The states at the Fermi level are averaged over about 0.1 eV.", "A label such as Mg1 counts that element's sites, in the structure's order.", "The formation energy is relative to hcp Mg, α-Ga and fcc Al.", "Our list of phases has no other structure of this formula, so none was compared."], "values": {"formation_energy_eV_per_atom": -0.072, "energy_above_hull_meV_per_atom": 56, "cohesive_energy_eV_per_atom": 2.7, "band_gap_eV": 0.0, "states_at_fermi_level_per_eV_per_atom": 0.27, "unenhanced_sommerfeld_coefficient_mJ_per_K2_per_mol_of_atoms": 0.64, "density_g_per_cm3": 3.87, "volume_Å3_per_atom": 19.37, "magnetic_order": "none", "dimensions_of_bonding": 3, "is_polar": false, "nearest_neighbours_Å": {"Ga–Ga": 2.48, "Ga–Al": 2.49, "Mg–Ga": 2.71}, "neighbours": {"Mg1": "8 Ga (2 at 2.99, 4 at 3.16 and 2 at 3.37 Å) and 4 Mg at 3.52 Å", "Mg2": "7 Ga at 2.71 to 3.08 Å, 4 Al (1 at 3.08 and 3 at 3.27 Å) and 3 Mg (1 at 3.36 and 2 at 3.52 Å)", "Ga1": "1 Ga at 2.53 Å, 3 Al (2 at 2.56 and 1 at 2.70 Å) and 5 Mg (2 at 2.80, 1 at 2.99 and 2 at 3.08 Å)", "Ga2": "2 Ga at 2.48 Å, 1 Al at 2.49 Å and 6 Mg (1 at 2.71 and 5 at 3.07 to 3.37 Å)", "Al": "4 Ga (1 at 2.49, 2 at 2.56 and 1 at 2.70 Å), 2 Al at 2.86 Å and 4 Mg (1 at 3.08 and 3 at 3.27 Å)"}, "lowest_mixture_of_other_formulas": [{"formula": "MgGaAl", "space_group": "Pnma", "share_of_atoms": 0.667, "formation_energy_eV_per_atom": -0.119, "structure_is_from": "Alexandria"}, {"formula": "MgGa2", "space_group": "P6_3/mmc", "share_of_atoms": 0.333, "formation_energy_eV_per_atom": -0.149, "structure_is_from": "the Materials Project"}], "energy_above_that_mixture_meV_per_atom": 56}, "structure": {"cell": {"a": 11.372, "b": 4.126, "c": 7.774, "beta": 107.1}, "sites": [["Mg", "2a", 0, 0, 0], ["Mg", "4i", 0.3981, 0, 0.2939], ["Ga", "4i", 0.0712, 0, 0.402], ["Ga", "4i", 0.2805, 0, 0.9355], ["Al", "4i", 0.303, 0, 0.6264]], "relaxed_in": "r²SCAN", "before_relaxation": {"source": "a calculated one from the Alexandria database", "space_group": "C2/m", "cell": {"a": 10.617, "b": 4.336, "c": 8.163, "beta": 110.48}, "sites": [["Mg", "2a", 0, 0, 0], ["Mg", "4i", 0.3774, 0, 0.3035], ["Ga", "4i", 0.0611, 0, 0.3839], ["Ga", "4i", 0.2806, 0, 0.9335], ["Al", "4i", 0.3134, 0, 0.6358]]}}, "notes_on_the_results": {"notes": ["DFT reaches this structure both by itself and after a learned potential has taken the relaxation's first steps. No distortion of lower symmetry was looked for, except any that an order of spins or orbitals brings, so the crystal may be unstable against one.", "No moments survive from a start with parallel spins."]}, "run_times": {"relaxation_and_ground_state": ["The learned potential PET-MAD, first guess at the structure, which DFT may not use (9 atoms): 11 s on 4 vCPUs (Intel Xeon).", "r²SCAN single point, 3 runs (9 atoms): from 10 s (200 k-points, light settings) to 13 s (64 k-points, spin-polarised) on 4 vCPUs (AMD EPYC), summing to 36 s.", "r²SCAN single point, 2 runs (9 atoms): 7 s (200 k-points, spin-polarised, light settings) and 9 s (576 k-points) on 16 vCPUs (AMD EPYC).", "r²SCAN relaxation, 4 runs (9 atoms): from 7 s (100 k-points, 8 steps) to 17 s (576 k-points, 5 steps) on 16 vCPUs, summing to 42 s.", "r²SCAN single point with band energies (9 atoms, 288 k-points, bands at 369 k-points): 13 s on 16 vCPUs (AMD EPYC).", "Together these used 22 vCPU-minutes."]}}